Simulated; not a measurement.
{"formula": "Y3Au2In4", "space_group": "C2/m", "property": "relaxed structure and formation energy", "method": {"name": "r²SCAN", "program": "our DFT code", "known_error": "On alloys and other crystals with few anions or none in our tests, it missed measured formation enthalpies by 0.05 eV per atom and volumes by 1.5% on average. Its competing phases and elements may have used any of our builds. Put on one zero, their energies agreed within 0.13 meV per atom in nine of ten, but about one magnetic run in fifty ended in another state."}, "notes": ["A learned potential took the relaxation's first steps, and DFT finished it. No distortion of lower symmetry was looked for, except any that an order of spins or orbitals brings, so the crystal may be unstable against one.", "The values with spin–orbit coupling rest on a further run, with no atom moved. All the others leave it out. In our tests on six compounds, our DFT code and VASP differed by 0.01 eV per atom on average in the coupling's effect on the formation energy.", "The hull is built from a list of measured and predicted phases of these elements, in the same method. Most of those were relaxed by a learned potential and then loosely by DFT, which in a few left the potential's cell as it was.", "In our tests the cohesive energies of 22 transition metals missed by 0.4 eV per atom on average, and a compound carries its elements' errors in proportion.", "The states at the Fermi level are averaged over about 0.1 eV.", "A label such as Y1 counts that element's sites, in the structure's order.", "The formation energy is relative to hcp Y (ferromagnetic in r²SCAN, unlike the real metal; the moments lower that metal by about 40 meV per Y atom), fcc Au and tetragonal In.", "Our list of phases has no other structure of this formula, so none was compared."], "values": {"formation_energy_eV_per_atom": -0.721, "energy_above_hull_meV_per_atom": 54, "cohesive_energy_eV_per_atom": 3.92, "band_gap_eV": 0.0, "states_at_fermi_level_per_eV_per_atom": 0.44, "unenhanced_sommerfeld_coefficient_mJ_per_K2_per_mol_of_atoms": 1.03, "density_g_per_cm3": 8.59, "volume_Å3_per_atom": 24.06, "magnetic_order": "none", "formation_energy_with_spin_orbit_eV_per_atom": -0.737, "band_gap_with_spin_orbit_eV": 0.0, "states_at_fermi_level_with_spin_orbit_per_eV_per_atom": 0.43, "dimensions_of_bonding": 3, "is_polar": false, "nearest_neighbours_Å": {"Au–In": 2.73, "Y–Au": 3.1, "Y–In": 3.14}, "neighbours": {"Y1": "8 In (2 at 3.14, 2 at 3.29 and 4 at 3.41 Å), 4 Au at 3.26 Å and 2 Y at 3.69 Å", "Y2": "4 Au (1 at 3.10, 2 at 3.24 and 1 at 3.53 Å), 8 In at 3.26 to 3.71 Å and 2 Y at 3.69 and 3.74 Å", "Au": "3 In (1 at 2.73 and 2 at 2.74 Å) and 6 Y at 3.10 to 3.53 Å", "In1": "2 Au at 2.74 Å, 2 In at 2.83 and 3.13 Å and 6 Y at 3.14 to 3.39 Å", "In2": "1 Au at 2.73 Å, 3 In (2 at 2.84 and 1 at 3.13 Å) and 6 Y at 3.26 to 3.71 Å"}, "lowest_mixture_of_other_formulas": [{"formula": "YAuIn", "space_group": "P-62m", "share_of_atoms": 0.667, "formation_energy_eV_per_atom": -0.868, "structure_is_from": "the Materials Project"}, {"formula": "Y3In5", "space_group": "Pnma", "share_of_atoms": 0.222, "formation_energy_eV_per_atom": -0.621, "structure_is_from": "the Materials Project"}, {"formula": "YIn3", "space_group": "Pm-3m", "share_of_atoms": 0.111, "formation_energy_eV_per_atom": -0.528, "structure_is_from": "the Materials Project"}], "energy_above_that_mixture_meV_per_atom": 54}, "structure": {"cell": {"a": 11.169, "b": 4.72, "c": 9.04, "beta": 114.67}, "sites": [["Y", "2a", 0, 0, 0], ["Y", "4i", 0.3217, 0, 0.3552], ["Au", "4i", 0.3953, 0, 0.7259], ["In", "4i", 0.0248, 0, 0.3586], ["In", "4i", 0.2609, 0, 0.9186]], "relaxed_in": "r²SCAN", "before_relaxation": {"source": "a calculated one from the Alexandria database", "space_group": "C2/m", "cell": {"a": 11.142, "b": 4.804, "c": 9.083, "beta": 115.73}, "sites": [["Y", "2a", 0, 0, 0], ["Y", "4i", 0.3246, 0, 0.3499], ["Au", "4i", 0.398, 0, 0.7272], ["In", "4i", 0.0301, 0, 0.3628], ["In", "4i", 0.2648, 0, 0.9227]]}}, "notes_on_the_results": {"notes": ["No lower state came from starting with parallel or opposed spins."]}, "run_times": {"relaxation_and_ground_state": ["The learned potential PET-MAD, first guess at the structure, which DFT may not use (9 atoms): 10 s on 4 vCPUs (AMD EPYC).", "Our DFT code, r²SCAN single point, 4 runs (9 atoms): from 12 s (192 k-points, light settings) to 18 s (48 k-points, spin-polarised) on 4 vCPUs (AMD EPYC), summing to 55 s.", "Our DFT code, r²SCAN single point, 9 runs: from 8 s (9 atoms, 192 k-points, spin-polarised, light settings) to 25 s (18 atoms, 96 k-points, spin-polarised, light settings) on 16 vCPUs (AMD EPYC), summing to 2.0 min.", "Our DFT code, r²SCAN relaxation (9 atoms, 192 k-points, 5 steps): 13 s on 16 vCPUs (AMD EPYC).", "Our DFT code, r²SCAN single point with band energies (9 atoms, 240 k-points, bands at 298 k-points): 18 s on 16 vCPUs (AMD EPYC).", "Our DFT code, r²SCAN single point with density of states (9 atoms, 100 k-points, 800-point k-mesh for the density of states): 10 s on 16 vCPUs (AMD EPYC).", "Our DFT code, r²SCAN+SOC single point with density of states (9 atoms, 100 k-points, 800-point k-mesh for the density of states): 37 s on 16 vCPUs (AMD EPYC).", "Together these used 57 vCPU-minutes."]}}